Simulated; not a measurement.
{"formula": "ScHfCu6", "space_group": "Pmm2", "property": "electric field gradients and quadrupole couplings", "method": {"name": "r²SCAN", "program": "dft", "known_error": "In our tests on 74 crystals, 83 quadrupole couplings of various elements lay typically 10% from the measured ones, and within 25% four times in five, though small ones can be far off."}, "notes": ["The gradients are for atoms at rest. Vzz is the tensor's principal value of largest size. A coupling is the size of eQVzz/h, for the isotope's tabulated quadrupole moment Q (Stone, IAEA, INDC(NDS)-0833, 2021). A site's number counts its element's sites in the structure's order.", "Spin–orbit coupling is left out, which can move the gradients at and beside Hf. In our tests it moved some heavy elements' by next to nothing, and Bi's in Bi₂Se₃ by over half."], "caution": "Some of these results are doubtful; see the notes after them.", "structure": {"cell": {"a": 4.41, "b": 5.486, "c": 4.588}, "sites": [["Sc", "1a", 0, 0, 0], ["Hf", "1d", 0.5, 0.5, 0.2999], ["Cu", "1b", 0, 0.5, 0.9592], ["Cu", "1c", 0.5, 0, 0.3425], ["Cu", "2g", 0, 0.2578, 0.4927], ["Cu", "2h", 0.5, 0.2448, 0.8045]], "relaxed_in": "r²SCAN", "starting_structure": "a calculated one from the Open Quantum Materials Database"}, "values": {"sites": {"Sc": {"Vzz_1e21_V_per_m2": 1.56, "asymmetry": 0.22, "isotope": "45Sc", "quadrupole_coupling_size_MHz": 8.29, "highest_NQR_line_MHz": 1.77}, "Hf": {"Vzz_1e21_V_per_m2": 9.85, "asymmetry": 0.57, "isotope": "177Hf", "quadrupole_coupling_size_MHz": 803, "highest_NQR_line_MHz": 166}, "Cu1": {"Vzz_1e21_V_per_m2": -1.57, "asymmetry": 0.13, "Vzz_axis": "along c", "isotope": "63Cu", "quadrupole_coupling_size_MHz": 8.37, "highest_NQR_line_MHz": 4.2}, "Cu2": {"Vzz_1e21_V_per_m2": -0.82, "asymmetry": 0.51, "Vzz_axis": "along c", "isotope": "63Cu", "quadrupole_coupling_size_MHz": 4.36, "highest_NQR_line_MHz": 2.27}, "Cu3": {"Vzz_1e21_V_per_m2": -1.39, "asymmetry": 0.5, "Vzz_axis": "along a", "isotope": "63Cu", "quadrupole_coupling_size_MHz": 7.41, "highest_NQR_line_MHz": 3.85}, "Cu4": {"Vzz_1e21_V_per_m2": 1.35, "asymmetry": 0.92, "Vzz_axis": "at 78° to its shortest bond (to Cu)", "isotope": "63Cu", "quadrupole_coupling_size_MHz": 7.21, "highest_NQR_line_MHz": 4.08}}}, "ground_state": {"method": "r²SCAN", "program": "dft", "energy_above_hull_meV_per_atom": 33, "magnetic_order": "none"}, "notes_on_the_results": {"notes": ["At Cu2, a coarser mesh of k-points changes the gradient by 7%.", "By Löwdin's projections, Cu1's d orbitals hold 9.70 electrons, and dxy + dx²−y² − (dxz + dyz)/2 − dz² is −0.01, with z along the axis of Vzz; Cu3's d orbitals hold 9.71 electrons, and dxy + dx²−y² − (dxz + dyz)/2 − dz² is +0.01, with z along the axis of Vzz; Cu4's d orbitals hold 9.70 electrons, and dxy + dx²−y² − (dxz + dyz)/2 − dz² is 0.00, with z along the axis of Vzz. These counts move charge from anions to cations, so they compare only between sites with like neighbours, and to about 0.03 electron. A positive imbalance makes Vzz more positive, but uneven p orbitals, which aren't counted, often outweigh it.", "At Sc and Hf, a coarser mesh of k-points may change the gradient by up to a quarter, or by 0.04 × 10²¹ V/m² where it is small.", "Where the asymmetry is near 1, Vzz's sign and axis say little."]}, "run_times": {"this_property": ["r²SCAN single point with electric field gradients, 2 runs (8 atoms): 38 s (1,600 k-points) and 93 s (3,600 k-points) on 16 vCPUs (AMD EPYC).", "r²SCAN single point (8 atoms, 768 k-points): 95 s on 4 vCPUs (AMD EPYC).", "Together these used 41 vCPU-minutes."]}}